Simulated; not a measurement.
{"formula": "CuAlO2", "space_group": "R-3m", "property": "the electronic permittivity and Born charges in a chosen functional, on the same structure", "method": {"name": "the electrons' response, starting from the crystal as relaxed in r²SCAN", "program": "our DFT code", "settings": {"functional": "pbesol"}, "run_in": "PBEsol", "as_run": ["Our DFT code calculated the response to a field by perturbation theory in PBEsol, on the structure from r²SCAN."], "by_quantity": ["birefringence: PBEsol, on the structure from r²SCAN, of the electrons alone, at long wavelengths; in size", "electronic permittivity: PBEsol, on the structure from r²SCAN", "refractive index: PBEsol, on the structure from r²SCAN, of the electrons alone, at long wavelengths"], "in_general": "Perturbation theory in the chosen functional, with no U, gives the electrons' response to a uniform field, with local fields and exchange and correlation. The structure and magnetic order stay the ground state's, so a difference between functionals is the electrons' alone. Against about 20 crystals' measurements, the mean permittivity in PBEsol was typically 10% high, in r²SCAN 4% high and in HSE06 2% off, more at narrow gaps. Our DFT code, or in a repeat VASP, gives the permittivity and the Born charges, and our own scripts impose the crystal's symmetry and the charges' sum rule, and take square roots for the indices."}, "notes": ["Our DFT code calculated the response to a field by perturbation theory in PBEsol, on the structure from r²SCAN."], "structure": {"cell": {"a": 2.845, "c": 16.943}, "sites": [["Cu", "3a", 0, 0, 0], ["Al", "3b", 0, 0, 0.5], ["O", "6c", 0, 0, 0.1098]], "relaxed_in": "r²SCAN", "starting_structure": "a calculated one from the Materials Project"}, "values": {"electronic_permittivity_in_PBEsol": 5.77, "refractive_index_in_PBEsol": 2.402, "birefringence_in_PBEsol": 0.358}, "notes_on_the_results": {"notes": ["Electronic permittivity ε∞, with the ions held: 6.32 in the plane of a and b and 4.65 along c, with a mean of 5.77. Well below the gap and above the vibrations, the mean gives a refractive index of 2.402, and the birefringence is 0.358, with the lower index for a field along c.", "Born charges in e, as means over directions: Cu +1.08 (principal values +0.87, +0.87 and +1.50), Al +3.03, O −2.06."]}, "run_times": {"this_calculation": ["Our DFT code, PBEsol single point (4 atoms, 400 k-points): 4 s on 4 vCPUs (AMD EPYC).", "Our DFT code, PBEsol DFPT permittivity and Born charges with their ground state (4 atoms, 400 k-points, 400-point k-mesh for the density and further k-points of its own for the field's response): 13 s on 4 vCPUs (AMD EPYC).", "Together these used 68 vCPU-seconds."]}}